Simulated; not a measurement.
{"formula": "La3Mg3Pt2In", "space_group": "P-62m", "property": "orbital make-up of the electronic states", "method": {"name": "r²SCAN, with Löwdin's projections of the states", "program": "our DFT code", "known_error": "In our tests on 61 crystals, our DFT code and VASP agreed within 0.05 eV on a centre and 1 point on a share nine times in ten, but another choice of orbitals often changes a share by 10 to 60% of itself, and typically moves a centre by 0.1 eV, or by 0.3 for an early metal's d and 0.7 for a metal's p."}, "notes": ["Our DFT code projects the states on free atoms' orbitals, made orthogonal by Löwdin's method, and our own script averages over energy, so counts and shares are approximate.", "A shell's centre is the mean energy of the middle 80% of its filled states, over all its element's atoms, and its marks are the means around their 10% and 90% points. Its count includes its share of the bonds, so a formally empty shell has one too.", "Energies are from the Fermi level, and states are counted down to −12 eV, or −17 for La 5d, In 5s and In 5p. A shell may have gaps between its marks, so its centre is a mean and needn't be a level. Weight in a distant band can pull a mark far out, and the centre too.", "Densities of states are of both spins, and are converged to about 5%, except beside narrow peaks and in dips. Those at the Fermi level are averaged over about 0.1 eV, so beside a steep edge they take in its tail.", "The rest of the states lies in shells that aren't named, such as most elements' outer s, or in no orbital, as between the atoms. Most metals' empty p shells aren't projected on, so their neighbours' counts and shares take in part of that weight.", "The d shell of La is wide enough to take in part of the neighbours' states, so its weight in the filled states and at the Fermi level can be too high.", "The f shell of La is empty in the free atom, so its count is mixed in from other states, and its weight in the filled states and at the Fermi level depends much on the projection.", "These states are calculated without spin–orbit coupling, which would split In 5p and Pt 5d."], "structure": {"cell": {"a": 7.628, "c": 4.428}, "sites": [["La", "3f", 0.4315, 0, 0], ["Mg", "3g", 0.7515, 0, 0.5], ["Pt", "2d", "1/3", "2/3", 0.5], ["In", "1a", 0, 0, 0]], "relaxed_in": "r²SCAN", "starting_structure": "a calculated one from the Open Quantum Materials Database"}, "values": {"filled_shells": {"La 5d": {"electrons_per_atom": 2.4, "centre_eV": -2.15, "lower_mark_eV": -4.4, "upper_mark_eV": -0.3}, "La 4f": {"electrons_per_atom": 0.2, "centre_eV": -1.77, "lower_mark_eV": -3.6, "upper_mark_eV": -0.2}, "Pt 5d": {"electrons_per_atom": 9.1, "centre_eV": -3.31, "lower_mark_eV": -3.8, "upper_mark_eV": -2.6}, "In 5s": {"electrons_per_atom": 1.4, "centre_eV": -5.94, "lower_mark_eV": -7.1, "upper_mark_eV": -2.8}, "In 5p": {"electrons_per_atom": 3.3, "centre_eV": -1.9, "lower_mark_eV": -4.2, "upper_mark_eV": -0.4}}, "states_at_the_fermi_level_per_eV_per_atom": 0.54, "mean_states_per_eV_per_atom_in_ranges_from_the_fermi_level": {"−1.5 to 0 eV": 0.5, "−0.3 to 0 eV": 0.59, "0 to 0.3 eV": 0.61, "0 to 1.5 eV": 0.77}, "shares_at_the_fermi_level_percent": {"La 5d": 51, "In 5p": 8, "La 4f": 6, "Pt 5d": 5, "the rest": 30}, "states_at_the_fermi_level_per_eV_per_atom_of_its_element": {"La 5d": 0.83, "La 4f": 0.11, "Pt 5d": 0.13, "In 5s": 0.011, "In 5p": 0.37}}, "ground_state": {"method": "r²SCAN", "program": "our DFT code", "energy_above_hull_meV_per_atom": 52, "magnetic_order": "none"}, "notes_on_the_results": {"notes": ["Within 1.5 eV of the Fermi level the density of states, per eV and atom and averaged over about 0.1 eV, is highest (1.27) at +1.40 eV. Within 1.5 eV of the Fermi level it is lowest (0.17) at −1.35 eV."]}, "run_times": {"this_property": ["Our DFT code, r²SCAN single point with density of states (9 atoms, 288 k-points, 1,500-point k-mesh for the density of states): 29 s on 16 vCPUs (Intel Xeon)."]}}